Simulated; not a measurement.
{"material": "amorphous SiO₂/largely crystalline HfO₂ with an oxide layer of 50% In and 50% Sn", "family": "dipole layers between amorphous silica and largely crystalline hafnia", "design": {"dopant": "Sn", "codopant": "In", "share": 50}, "added_cations_1e14_per_cm2": {"In": 3.63, "Sn": 3.63}, "method": "Learned potentials made this structure. NEP89 quenched the two films, and PET-MAD relaxed them, and then, with every mass set to 25 u, melted the middle of the stack at 5000 K, held it at 3200 K for 4.5 ps, cooled it to 1400 K in 9 ps and then to 100 K, and relaxed it. r²SCAN at 500 eV (PAW, Γ point, dipole correction) then relaxed it for up to 12 steps, towards 0.12 eV/Å. Atoms tagged 0 stayed where the potentials put them, and those tagged 2 moved as one body. The undoped stacks' and crystalline oxides' values were calculated beforehand in the DFT code, with the same PAW files. A threshold shift is the vacuum step of a blank, which is the same stack with a layer of HfO₂, less this stack's.", "check_against_measurements": "This method missed its check: for six elements, differences between mean shifts were 0.32 V off, where 0.25 was allowed and predicting no change gives 0.44. That supports a large change's direction, and not its size. The other quantities are unchecked. No measured shift was compared for In. No measured shift was compared for Sn.", "limits": "There is no silicon channel, gate metal or fixed charge, and the layer was put at the interface by hand. The potentials have no explicit long-range electrostatics. PET-MAD's energies favour large dipoles more than r²SCAN's do, so it probably exaggerates differences between layers. The slab's free faces can set its gap. The melt's height is fixed by an assumed volume for each oxide, which the added thickness mostly repeats.", "note": "This is one small glass. Its step scatters from glass to glass by 0.6 to 1.2 V, depending on the layer, so only the mean of many is a prediction. A state's shares are as the DFT code divides it among the atoms, and another division would give other shares.", "zero_of_the_shifts": "The blank only adds HfO₂ to HfO₂, which should shift nothing, yet its vacuum step lies 0.26 ± 0.05 V from that of the stack with no layer, for an unknown cause. So the zero of these shifts is unsure by about that much, and those from the blank were mostly more negative than the measured ones. This layer's mean shift is negative from the blank and positive from the stack with no layer, so the calculation doesn't show which way it moves a threshold.", "threshold_shift_of_all_cells_V": {"mean": -0.106, "standard_error": 0.069, "cells": 125, "mean_from_the_stack_with_no_layer": 0.149}, "r2SCAN": {"vacuum_step_hafnia_less_silica_eV": -0.068, "slab_gap_eV": 0.412, "highest_filled_state_shares": {"O": 0.96, "Si": 0.0, "Hf": 0.04, "In": 0.0, "Sn": 0.0}, "lowest_empty_state_shares": {"O": 0.53, "Si": 0.02, "Hf": 0.01, "In": 0.01, "Sn": 0.43}, "threshold_shift_V": -0.479, "largest_force_left_eV_per_angstrom": 0.239, "dopants": {"In": {"effective_coordination_number": 5.22, "oxygen_bond_angstrom": 2.149, "share_of_its_oxygens_on_Si": 0.44, "share_of_its_oxygens_on_Hf": 0.72}, "Sn": {"effective_coordination_number": 4.97, "oxygen_bond_angstrom": 2.037, "share_of_its_oxygens_on_Si": 0.44, "share_of_its_oxygens_on_Hf": 0.5}}, "Si_O_Si_bridges": 39, "oxygens_on_one_Si": 18, "O_O_bonds": 0}, "structure_from_the_learned_potentials": {"cell_angstrom": [10.5, 10.5, 29.0], "elements": "O O Si Si O O O O O Si O O O Si Si Si O O Si O Si O O Si O Si O Si O O O O O O O Si Si O Si O Si Si Si O O O Si Si O Si O O O O Si O O Si O O O O O O Si O O O O O Si O Hf O O O O Hf Hf Hf O O O O O Hf O Hf O Hf O O O O Hf Hf O O Hf O O O Hf Hf Hf O O O O Hf O O Hf O O Hf Hf O O O O O O O O Hf O Hf O O O O Hf O O O Hf Hf O Hf O O Hf O O O In O In Sn Sn Sn O O O O O O Sn O In O O O O In", "tags": "0101110001010011111010110011101101100000001000010100000110111011010100112212122211112121211122221212111212221122211211221221111211121221222112121111111111111111111111", "positions_angstrom": [[4.548, 9.423, 6.114], [9.844, 3.488, 9.172], [1.286, 8.733, 8.723], [0.341, 2.276, 9.667], [10.446, 0.071, 17.871], [4.144, 10.283, 12.256], [8.358, 1.677, 8.284], [8.595, 7.397, 7.578], [8.01, 4.345, 7.389], [4.086, 5.399, 9.797], [7.079, 8.586, 5.624], [10.054, 1.076, 10.403], [4.397, 6.359, 8.501], [4.321, 5.8, 7.004], [5.294, 6.547, 12.415], [3.457, 9.05, 13.123], [9.2, 9.078, 9.746], [8.256, 1.491, 16.1], [8.163, 6.532, 11.656], [0.946, 1.65, 8.266], [9.349, 7.599, 9.037], [2.76, 8.645, 8.036], [5.955, 1.469, 9.508], [4.369, 1.424, 12.351], [8.089, 6.135, 5.398], [7.242, 4.876, 6.045], [6.77, 7.193, 12.156], [4.579, 2.366, 9.52], [4.444, 7.737, 13.069], [6.336, 0.711, 5.142], [4.778, 6.228, 10.951], [0.609, 6.738, 14.499], [6.229, 2.314, 7.182], [5.252, 5.176, 13.311], [1.377, 2.935, 10.696], [0.662, 1.818, 6.656], [0.393, 9.435, 6.048], [3.767, 2.085, 8.116], [6.037, 2.273, 5.584], [2.039, 2.406, 6.08], [8.977, 3.139, 7.853], [6.831, 1.205, 8.182], [1.01, 3.214, 16.279], [0.237, 0.528, 5.749], [6.647, 10.227, 7.561], [4.456, 2.57, 5.443], [3.451, 2.866, 6.699], [10.232, 9.992, 10.665], [1.895, 8.942, 5.607], [1.746, 4.372, 11.394], [9.952, 2.892, 6.57], [6.951, 3.549, 5.072], [3.434, 4.455, 6.981], [9.718, 8.455, 5.455], [8.378, 7.651, 5.99], [3.843, 1.94, 10.883], [2.531, 5.173, 10.179], [3.227, 8.516, 6.462], [3.535, 1.987, 13.64], [9.312, 7.115, 12.68], [5.918, 1.916, 12.521], [3.613, 6.975, 6.134], [2.855, 7.903, 17.134], [4.856, 3.971, 9.585], [6.135, 9.835, 6.064], [8.556, 6.639, 10.089], [0.512, 7.299, 8.9], [9.969, 9.767, 12.216], [0.296, 9.447, 7.662], [5.799, 5.492, 6.438], [6.953, 0.708, 16.793], [1.23, 9.565, 10.1], [1.525, 0.132, 22.398], [5.36, 8.886, 21.919], [4.973, 8.582, 18.481], [0.156, 0.136, 23.871], [6.774, 7.111, 20.288], [9.362, 1.882, 23.498], [1.524, 7.132, 22.397], [9.362, 8.88, 23.501], [1.013, 5.669, 18.053], [4.037, 0.464, 19.782], [9.531, 2.256, 19.296], [6.674, 3.61, 20.232], [5.405, 7.135, 23.877], [3.615, 4.162, 14.428], [8.216, 0.132, 23.926], [0.032, 3.929, 18.971], [2.636, 1.882, 22.114], [7.153, 5.372, 19.284], [1.511, 3.405, 20.229], [5.314, 5.61, 18.071], [0.157, 7.135, 23.871], [8.216, 3.632, 23.925], [4.109, 8.88, 23.502], [6.773, 7.132, 22.403], [8.591, 5.732, 15.267], [0.109, 5.388, 21.914], [8.3, 7.525, 16.103], [7.884, 1.882, 22.114], [6.271, 3.632, 15.212], [6.875, 0.132, 20.194], [5.674, 1.777, 19.835], [1.524, 3.632, 22.397], [10.226, 7.316, 18.89], [8.216, 7.131, 23.928], [5.405, 0.134, 23.875], [7.885, 5.383, 22.114], [1.45, 0.31, 20.136], [2.569, 1.889, 19.209], [7.887, 8.881, 22.115], [5.405, 3.634, 23.877], [4.108, 5.381, 23.503], [8.987, 3.494, 14.018], [6.297, 1.734, 17.873], [4.109, 1.881, 23.504], [2.998, 9.32, 18.809], [1.617, 2.973, 17.765], [0.11, 8.886, 21.914], [5.358, 5.387, 21.92], [9.25, 5.497, 19.431], [0.156, 3.633, 23.869], [2.964, 3.633, 23.925], [3.834, 9.544, 14.65], [7.397, 4.243, 17.62], [9.971, 0.351, 19.648], [4.232, 2.969, 19.018], [6.774, 0.131, 22.403], [10.274, 7.61, 16.937], [10.037, 3.696, 16.826], [5.803, 0.442, 15.713], [2.964, 0.132, 23.926], [8.19, 3.637, 15.921], [0.109, 1.887, 21.912], [2.638, 8.882, 22.111], [1.474, 8.074, 19.486], [9.361, 5.382, 23.499], [6.773, 3.632, 22.403], [5.358, 1.887, 21.919], [1.578, 6.472, 16.33], [7.787, 7.18, 18.0], [2.963, 7.132, 23.924], [7.01, 8.811, 19.221], [2.637, 5.382, 22.112], [9.082, 8.926, 19.56], [0.963, 1.853, 15.445], [10.023, 0.238, 15.91], [3.622, 5.866, 15.713], [2.885, 0.776, 15.45], [6.101, 9.522, 14.265], [9.842, 5.296, 13.568], [4.748, 7.161, 16.938], [1.088, 9.823, 14.955], [0.389, 5.055, 11.907], [3.688, 2.881, 16.0], [7.5, 9.82, 17.43], [9.007, 9.019, 14.927], [2.009, 8.578, 12.703], [0.208, 8.595, 13.622], [2.715, 0.358, 17.577], [5.216, 3.632, 17.207], [8.078, 4.97, 12.108], [2.714, 4.317, 12.686], [1.568, 4.457, 15.373], [6.228, 7.785, 15.71], [6.841, 3.627, 13.128]]}, "structure_after_r2SCAN": {"cell_angstrom": [10.5, 10.5, 29.0], "elements": "O O Si Si O O O O O Si O O O Si Si Si O O Si O Si O O Si O Si O Si O O O O O O O Si Si O Si O Si Si Si O O O Si Si O Si O O O O Si O O Si O O O O O O Si O O O O O Si O Hf O O O O Hf Hf Hf O O O O O Hf O Hf O Hf O O O O Hf Hf O O Hf O O O Hf Hf Hf O O O O Hf O O Hf O O Hf Hf O O O O O O O O Hf O Hf O O O O Hf O O O Hf Hf O Hf O O Hf O O O In O In Sn Sn Sn O O O O O O Sn O In O O O O In", "tags": "0101110001010011111010110011101101100000001000010100000110111011010100112212122211112121211122221212111212221122211211221221111211121221222112121111111111111111111111", "positions_angstrom": [[4.548, 9.423, 6.114], [9.842, 3.464, 9.191], [1.286, 8.733, 8.723], [0.343, 2.247, 9.664], [10.723, -0.21, 17.774], [4.391, 10.12, 12.173], [8.358, 1.677, 8.284], [8.595, 7.397, 7.578], [8.01, 4.345, 7.389], [4.169, 5.384, 9.794], [7.079, 8.586, 5.624], [10.061, 1.053, 10.438], [4.397, 6.359, 8.501], [4.321, 5.8, 7.004], [5.558, 6.362, 12.374], [3.642, 8.925, 12.974], [9.224, 9.04, 9.797], [8.632, 1.18, 16.011], [8.389, 6.39, 11.621], [0.946, 1.65, 8.266], [9.367, 7.588, 9.02], [2.76, 8.645, 8.036], [5.968, 1.448, 9.508], [4.536, 1.289, 12.247], [8.089, 6.135, 5.398], [7.242, 4.876, 6.045], [7.011, 7.066, 12.19], [4.595, 2.336, 9.505], [4.856, 7.702, 13.117], [6.336, 0.711, 5.142], [4.875, 6.239, 10.957], [0.872, 6.514, 14.439], [6.229, 2.314, 7.182], [5.487, 5.008, 13.246], [1.472, 2.852, 10.626], [0.662, 1.818, 6.656], [0.393, 9.435, 6.048], [3.767, 2.085, 8.116], [6.037, 2.273, 5.584], [2.039, 2.406, 6.08], [8.977, 3.139, 7.853], [6.831, 1.205, 8.182], [1.279, 2.951, 16.22], [0.237, 0.528, 5.749], [6.647, 10.227, 7.561], [4.456, 2.57, 5.443], [3.451, 2.866, 6.699], [10.28, 9.968, 10.681], [1.895, 8.942, 5.607], [1.918, 4.235, 11.362], [9.952, 2.892, 6.57], [6.951, 3.549, 5.072], [3.434, 4.455, 6.981], [9.718, 8.455, 5.455], [8.378, 7.651, 5.99], [3.872, 1.812, 10.848], [2.631, 5.136, 10.189], [3.227, 8.516, 6.462], [3.691, 1.748, 13.561], [9.564, 6.948, 12.61], [6.053, 1.829, 12.36], [3.613, 6.975, 6.134], [3.208, 7.568, 17.032], [4.913, 3.94, 9.619], [6.135, 9.835, 6.064], [8.635, 6.557, 10.046], [0.512, 7.299, 8.9], [10.182, 9.665, 12.242], [0.296, 9.447, 7.662], [5.799, 5.492, 6.438], [7.377, 0.26, 16.55], [1.27, 9.572, 10.09], [2.031, -0.368, 22.223], [5.866, 8.386, 21.744], [5.342, 8.182, 18.38], [0.663, -0.364, 23.696], [7.214, 6.668, 20.151], [9.868, 1.382, 23.324], [2.03, 6.632, 22.222], [9.868, 8.38, 23.326], [1.421, 5.326, 17.968], [4.439, 0.029, 19.647], [9.93, 1.939, 19.242], [7.131, 3.076, 20.055], [5.911, 6.635, 23.702], [3.859, 3.871, 14.342], [8.723, -0.368, 23.752], [0.444, 3.577, 18.95], [3.143, 1.382, 21.94], [7.523, 4.894, 19.242], [1.982, 2.99, 20.09], [5.598, 5.111, 18.117], [0.664, 6.635, 23.697], [8.723, 3.132, 23.75], [4.615, 8.381, 23.327], [7.28, 6.632, 22.228], [8.876, 5.464, 15.218], [0.616, 4.888, 21.739], [8.747, 7.249, 16.115], [8.391, 1.382, 21.94], [6.594, 3.313, 15.097], [7.393, -0.274, 19.98], [6.102, 1.295, 19.68], [2.031, 3.132, 22.223], [10.68, 6.931, 18.93], [8.722, 6.631, 23.753], [5.911, -0.366, 23.701], [8.392, 4.883, 21.939], [1.871, -0.155, 19.921], [2.972, 1.498, 19.078], [8.394, 8.381, 21.94], [5.912, 3.134, 23.702], [4.615, 4.882, 23.328], [9.238, 3.263, 13.887], [6.513, 1.153, 17.575], [4.616, 1.381, 23.329], [3.347, 8.978, 18.744], [1.943, 2.603, 17.654], [0.616, 8.386, 21.74], [5.865, 4.887, 21.745], [9.611, 5.136, 19.29], [0.663, 3.133, 23.695], [3.47, 3.133, 23.75], [3.979, 9.347, 14.573], [7.677, 3.818, 17.516], [10.34, 0.024, 19.582], [4.656, 2.51, 18.877], [7.28, -0.369, 22.229], [10.615, 7.277, 16.945], [10.337, 3.457, 16.783], [6.465, 0.042, 15.163], [3.471, -0.368, 23.751], [8.522, 3.31, 15.832], [0.616, 1.387, 21.738], [3.144, 8.382, 21.936], [1.946, 7.619, 19.425], [9.867, 4.882, 23.325], [7.279, 3.132, 22.228], [5.864, 1.387, 21.744], [1.894, 6.164, 16.262], [7.942, 6.756, 17.828], [3.47, 6.632, 23.75], [7.397, 8.354, 19.125], [3.143, 4.882, 21.938], [9.479, 8.523, 19.362], [1.161, 1.626, 15.328], [10.36, -0.072, 15.809], [3.957, 5.523, 15.684], [3.044, 0.612, 15.392], [5.91, 8.802, 14.596], [10.062, 5.102, 13.528], [5.03, 6.64, 17.068], [1.416, 9.57, 14.787], [0.585, 4.93, 11.891], [4.0, 2.554, 15.884], [7.811, 9.314, 17.137], [9.305, 8.741, 14.836], [2.29, 8.272, 12.547], [0.447, 8.351, 13.505], [3.084, 0.005, 17.438], [5.57, 3.196, 17.093], [8.278, 4.835, 12.062], [2.935, 4.115, 12.612], [1.877, 4.174, 15.304], [6.453, 7.256, 15.624], [7.13, 3.397, 13.045]]}, "run_times": ["melt and quench of 2 cells with the learned potential PET-MAD, 64 runs (166 atoms): 2,500 to 6,075 s each on 4 vCPUs (AMD EPYC, Intel Xeon).", "r²SCAN relaxation, 127 runs (166 atoms): 131 to 1,155 s each on 16 vCPUs (AMD EPYC, Intel Xeon).", "HSE06 single point, 4 runs (166 atoms): 437 to 1,219 s each on 16 vCPUs (AMD EPYC, Intel Xeon)."]}